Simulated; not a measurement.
{"formula": "Fe4CuZn4", "space_group": "I4/mmm", "property": "electric field gradients and quadrupole couplings", "method": {"name": "r²SCAN", "program": "dft", "known_error": "In our tests on 74 crystals, none a known magnet or with a U, 83 quadrupole couplings lay typically 10% from the measured ones, but small ones can be far off, and in four salts with nearly degenerate d orbitals Fe's Mössbauer splittings were mostly 1.6 to 3 times too large."}, "notes": ["The gradients are for atoms at rest. Vzz is the tensor's principal value of largest size. A coupling is the size of eQVzz/h, for the isotope's tabulated quadrupole moment Q (Stone, IAEA, INDC(NDS)-0833, 2021).", "The gradients are those of the magnetic state, whose order, uneven filling of the orbitals or slight distortion can give a site a gradient or an asymmetry that the structure's symmetry forbids. Where it makes a site's atoms differ, the largest is given. An NQR line leaves out the hyperfine field of that order, which would split it.", "The remaining notes are on the crystal's structure and ground state.", "r²SCAN puts the magnetic metals Cr, Fe and Co too low in energy beside many of their compounds, so one that has been made can seem unstable, most of all where that element is among its competing phases.", "r²SCAN can give a metal moments that are too large, or that the real one lacks, and can choose the wrong order."], "caution": "Some of these results are doubtful; see the notes after them.", "values": {"sites": {"Fe": {"Vzz_1e21_V_per_m2": -2.87, "asymmetry": 0.11}, "Cu": {"Vzz_1e21_V_per_m2": 1.91, "asymmetry": 0.0, "Vzz_axis": "along c", "isotope": "63Cu", "quadrupole_coupling_size_MHz": 10.1, "highest_NQR_line_MHz": 5.07}, "Zn": {"Vzz_1e21_V_per_m2": -2.08, "asymmetry": 0.24, "isotope": "67Zn", "quadrupole_coupling_size_MHz": 6.15, "highest_NQR_line_MHz": 1.82}}}, "structure": {"cell": {"a": 8.455, "c": 3.156}, "sites": [["Fe", "8i", 0.342, 0, 0], ["Cu", "2a", 0, 0, 0], ["Zn", "8h", 0.3347, 0.3347, 0]], "relaxed_in": "r²SCAN", "starting_structure": "a calculated one from the Alexandria database"}, "ground_state": {"method": "r²SCAN", "program": "dft", "energy_above_hull_meV_per_atom": 33, "magnetic_order": "ferromagnetic"}, "notes_on_the_results": {"notes": ["By Löwdin's projections, Cu's d orbitals hold 9.81 electrons, and dxy + dx²−y² − (dxz + dyz)/2 − dz² is −0.02, with z along the axis of Vzz. These counts move charge from anions to cations, so they compare only between sites with like neighbours, and to about 0.03 electron. A positive imbalance makes Vzz more positive, but uneven p orbitals, which aren't counted, often outweigh it.", "At Fe and Zn, a coarser mesh of k-points may change the gradient by up to a quarter, or by 0.04 × 10²¹ V/m² where it is small."]}, "run_times": {"this_property": ["r²SCAN single point with electric field gradients, 2 runs (9 atoms, spin-polarised): 65 s (2,187 k-points) and 1.9 min (3,993 k-points) on 16 vCPUs (Intel Xeon).", "r²SCAN single point (9 atoms, 1,296 k-points, spin-polarised): 23 s on 16 vCPUs (AMD EPYC).", "Together these used 54 vCPU-minutes."]}}